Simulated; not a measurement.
{"formula": "Sr5Cd3", "space_group": "I4/mcm", "property": "a calculation that gave no result", "of": {"calculation": "magnetocrystalline anisotropy", "settings": {"functional": "r2SCAN", "self-consistent": false}}, "method": {"name": "magnetocrystalline anisotropy, for the crystal as relaxed in r²SCAN", "program": "dft"}, "notes": ["The remaining notes are on the crystal's structure and ground state.", "r²SCAN can give a metal moments that are too large, or that the real one lacks, and can choose the wrong order."], "structure": {"cell": {"a": 8.737, "c": 16.533}, "sites": [["Sr", "4c", 0, 0, 0], ["Sr", "16l", 0.1699, 0.6699, 0.1472], ["Cd", "4a", 0, 0, 0.25], ["Cd", "8h", 0.3798, 0.8798, 0]], "relaxed_in": "r²SCAN", "starting_structure": "a measured one from the Crystallography Open Database"}, "ground_state": {"method": "r²SCAN", "program": "dft", "energy_above_hull_meV_per_atom": 3, "magnetic_order": "antiferromagnetic"}, "notes_on_the_results": {"notes": ["The anisotropy is not settled, since the spins' response to spin–orbit coupling could not be solved."]}, "run_times": {"this_calculation": ["r²SCAN single point with force-theorem magnetic anisotropy, stopped by an error (32 atoms, 45 k-points, spin-polarised): 13 min on 16 vCPUs (AMD EPYC)."]}}